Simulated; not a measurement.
{"formula": "V2MnB2", "space_group": "P4/mbm", "property": "plasma frequency and Fermi velocity", "method": {"name": "r²SCAN", "program": "The DFT code and BoltzTraP2 26.3.1", "known_error": "In our tests on 28 metals, its plasma frequencies missed the measured ones by 13% in the median and were mostly too high, most of all in the magnets Fe and FeSn, at 1.7 and 2.6 times the measured."}, "notes": ["BoltzTraP2 interpolated the bands from 216 irreducible k-points. The sums over the Fermi surface are at 300 K, without spin–orbit coupling. The plasma frequency is Drude's, unscreened. All electrons are taken to have one mean free path λ, which isn't calculated. Correlations that make electrons heavier are left out."], "values": {"plasma_frequency_eV": 3.8, "rms_fermi_velocity_1e5_m_per_s": 3.01, "resistivity_times_mean_free_path_1e-16_ohm_m2": 10.9, "lowest_plasma_frequency_eV": 3.69, "highest_plasma_frequency_eV": 4.02, "resistivity_times_mean_free_path_along_best_axis_1e-16_ohm_m2": 10.4, "resistivity_times_mean_free_path_along_worst_axis_1e-16_ohm_m2": 11.2}, "structure": {"cell": {"a": 5.539, "c": 3.005}, "sites": [["V", "4g", 0.1769, 0.6769, 0], ["Mn", "2b", 0, 0, 0.5], ["B", "4h", 0.3854, 0.8854, 0.5]], "relaxed_in": "r²SCAN", "starting_structure": "a calculated one from the Alexandria database"}, "ground_state": {"method": "r²SCAN", "program": "dft", "energy_above_hull_meV_per_atom": 47, "magnetic_order": "none"}, "notes_on_the_results": {"notes": ["The plasma frequency is 3.69 eV in the ab plane and 4.02 along c, with a root mean square of 3.80. On their own k-mesh, these sums have 0.56 states per eV and atom at the Fermi level.", "The resistivity times λ is 11.2 × 10⁻¹⁶ Ω m² in the ab plane and 10.4 along c, with a harmonic mean of 10.9."]}, "run_times": {"this_property": ["r²SCAN single point with band energies (10 atoms, 450 k-points, bands at 90 k-points): 11 s on 4 vCPUs (AMD EPYC).", "r²SCAN single point with band energies, 2 runs (10 atoms, 450 k-points): 6 s (bands at 216 k-points) and 11 s (bands at 320 k-points) on 16 vCPUs (AMD EPYC).", "BoltzTraP2, band interpolation and Boltzmann transport, 2 runs (10 atoms, 6 bands): 3 s (90 irreducible k-points) and 3 s (216 irreducible k-points) on 4 vCPUs (Intel Xeon).", "Together these used 5.7 vCPU-minutes."]}}